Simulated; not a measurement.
{"formula": "InGa3O6", "space_group": "Cm", "property": "piezoelectric response", "method": {"name": "r²SCAN, from the Berry phases and stresses of strained cells, the Born charges and the vibrations at Γ, at 0 K", "program": "dft", "known_error": "In our tests of r²SCAN on three crystals like wurtzite, d₃₃ was 2 to 20% from the measured one, and a soft crystal's coefficients, or those whose electrons' and atoms' parts largely cancel, can be much further off."}, "notes": ["The coefficients are the independent ones of one domain, in Voigt's notation, with x along a and y in the plane of a and b. e is for a held strain, and d for a free crystal.", "The remaining notes are on the crystal's structure and ground state.", "The gap of an oxide of Zn, Cd, In or tetravalent Sn in r²SCAN is often half the real one."], "caution": "The crystal's structure or ground state is in some doubt; see the notes after the results.", "structure": {"cell": {"a": 11.506, "b": 3.174, "c": 6.763, "beta": 109.02}, "sites": [["In", "2a", 0, 0, 0], ["Ga", "2a", 0.2506, 0, 0.656], ["Ga", "2a", 0.4943, 0, 0.5226], ["Ga", "2a", 0.7876, 0, 0.2452], ["O", "2a", 0.3602, 0, 0.9164], ["O", "2a", 0.3065, 0, 0.4133], ["O", "2a", 0.6669, 0, 0.5822], ["O", "2a", 0.6329, 0, 0.074], ["O", "2a", 0.9572, 0, 0.291], ["O", "2a", 0.9924, 0, 0.6826]], "relaxed_in": "r²SCAN", "starting_structure": "a calculated one from the Alexandria database"}, "values": {"largest_longitudinal_e_C_per_m2": 1.96, "largest_longitudinal_d_pC_per_N": 20.7, "largest_shear_d_pC_per_N": 41.6, "size_of_hydrostatic_d_pC_per_N": 19.4, "largest_longitudinal_g_mV_m_per_N": 131, "largest_thickness_coupling_k2_percent": 17.7, "largest_shear_thickness_coupling_k2_percent": 29.9, "largest_clamped_film_e31f_C_per_m2": 2.28, "largest_harvesting_figure_GPa": 28.6, "e_C_per_m2": {"e11": -1.2, "e12": -2.45, "e13": -0.81, "e15": 0.08, "e24": 1.21, "e26": 0.0, "e31": 0.34, "e32": 1.0, "e33": 0.68, "e35": -0.36}, "d_pC_per_N": {"d11": -5.7, "d12": -10.4, "d13": -0.7, "d15": 12.4, "d24": 41.2, "d26": -5.4, "d31": 1.8, "d32": 4.8, "d33": 2.9, "d35": -11.1}, "elastic_constants_GPa": {"C11": 177, "C12": 72.6, "C13": 79.7, "C22": 238, "C23": 51.5, "C33": 195, "C44": 30.8, "C55": 64.3, "C66": 80.7, "C15": 51.0, "C25": 39.4, "C35": 25.6, "C46": 10.6}}, "ground_state": {"method": "r²SCAN", "program": "dft", "energy_above_hull_meV_per_atom": 96, "magnetic_order": "none"}, "notes_on_the_results": {"notes": ["The longitudinal e is largest in size along (x, y, z) = (−0.45, 0.71, 0.54), at +1.96 C/m². Of that, −0.06 comes from the electrons with the atoms held, and +2.02 from the atoms' shifts.", "A plate's most nearly longitudinal thickness vibration has a coupling k² of up to 17.7%, with the plate's normal along (x, y, z) = (−0.42, 0.62, 0.66). Along it, the static permittivity with the cell held is 14.9, and the stiffness against stretching is 132 GPa. A shear thickness vibration's k² is up to 29.9%, with the normal along b. Its motion is along (x, y, z) = (−0.26, 0.00, 0.97), with an e of 1.17 C/m² in size and a stiffness at zero field of 28.8 GPa. The static permittivity along that normal is 12.5.", "In a film that its substrate holds in the plane, the transverse coefficient e₃₁,f, which is the charge on its faces for a stretch in the plane, is up to 2.28 C/m² in size, with the film's normal along (x, y, z) = (−0.94, 0.00, 0.35). With that normal, e₃₁,f is +2.28 C/m² for a stretch along (x, y, z) = (0.00, 1.00, 0.00), against 0.00 for one across that. Of the +2.28, −0.19 comes from the electrons with the atoms held, and +2.47 from the atoms' shifts, to which the vibration at 94 cm⁻¹ (50% Ga and 44% O, by kinetic energy) gives +1.67. The harvesting figure e₃₁,f²/ε is up to 28.6 GPa, with the normal along (x, y, z) = (−0.96, 0.00, 0.27), where the film's relative permittivity is 20.5.", "In size, the largest longitudinal d is 20.7 pC/N, along (x, y, z) = (−0.32, 0.76, 0.57). The largest voltage coefficient g of a plate with electrodes on its faces, which is d over the free crystal's permittivity, both along its normal, is 131 mV m/N, along (x, y, z) = (−0.13, 0.77, 0.63). The largest shear coefficient of any cut is 41.6 pC/N in size, with the field along b, and the shear in a plane that contains the field. The hydrostatic coefficient, which is the polarisation that an equal pressure on all sides gives, is 19.4 pC/N in size.", "The remaining notes are on the crystal's structure and ground state.", "The crystal's relaxation moved far from the starting structure."]}, "run_times": {"this_property": ["r²SCAN DFPT Γ-point phonons, permittivity and Born charges with their ground state (10 atoms, 135 k-points, 135-point k-mesh for the density and further k-points of its own for the field's response): 41 s on 16 vCPUs (AMD EPYC).", "r²SCAN single point with Berry-phase polarisation, 9 runs (10 atoms, 256 k-points): 36 to 59 s each on 4 vCPUs (AMD EPYC), summing to 6.9 min.", "Together these used 38 vCPU-minutes."]}}